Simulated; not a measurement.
{"formula": "Yb2O2S", "space_group": "P-3m1", "property": "altermagnetism and spin splitting", "method": {"name": "r²SCAN", "program": "dft", "known_error": "Its classing of a given order agreed with a second analysis for all 137 antiferromagnets in our tests, so it is as sure as the calculated order and structure."}, "notes": ["These values belong to the calculated collinear order, which may well not be the real one, and another order would have others.", "The values leave out spin–orbit coupling.", "The remaining notes are on the crystal's structure and ground state.", "r²SCAN binds trivalent Yb too weakly, by about 0.6 eV for each Yb atom beyond its usual error, and divalent YbCl₂ by 0.4, in our tests against measurement. It also puts Yb's filled 4f levels too high, which narrows the gap of a compound of divalent Yb or closes it.", "The ground state's two gaps alone don't show whether spin–orbit coupling has inverted the bands.", "Beside the open 4f shell of trivalent Ce, Eu or Yb, the gap in r²SCAN usually opens at the 4f levels, and was 4 to 8 times too narrow in our tests on five oxides.", "r²SCAN can choose the wrong magnetic order, or give one to a crystal that really has none."], "caution": "The crystal's structure or ground state is in some doubt; see the notes after the results.", "values": {"is_altermagnet": false, "largest_spin_moment_within_a_sphere_μB": 0.9}, "measured": ["Measured: ordered moment 1.66 μB (for Yb, 1.5 K)."], "structure": {"cell": {"a": 3.726, "c": 6.475}, "sites": [["Yb", "2d", "1/3", "2/3", 0.2822], ["O", "2d", "1/3", "2/3", 0.6296], ["S", "1a", 0, 0, 0]], "relaxed_in": "r²SCAN", "starting_structure": "a calculated one from the Materials Project"}, "ground_state": {"method": "r²SCAN", "program": "dft", "energy_above_hull_meV_per_atom": 0, "magnetic_order": "antiferromagnetic", "kind_of_order_is_decided_in_this_method": false}, "notes_on_the_results": {"notes": ["In the calculated order, spins are parallel out to 3.73 Å, and opposed in all of the Yb–Yb pairs at 4.24 Å and in none at 5.14 Å. The real crystal's pattern can be another.", "It isn't an altermagnet, since a translation takes one spin's atoms to the other's, which makes the two spins' bands the same at every k-point. None of the orders that were searched is one.", "The remaining notes are on the crystal's structure and ground state.", "The magnetic order is undecided, since the lowest states are too close to rank with confidence."]}}